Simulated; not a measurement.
{"formula": "AgAuGa2Te4", "space_group": "I-4", "property": "Seebeck coefficient against doping and temperature", "of": {"carriers": "holes"}, "method": {"name": "Boltzmann equation at a constant relaxation time, on r²SCAN's bands with spin–orbit coupling and without rVV10", "program": "The DFT code and BoltzTraP2 26.3.1", "known_error": "In our tests on six undoped semimetals at 300 K, it had the wrong sign in four, and missed the measured coefficients by 9 to 177 μV/K. In later tests with the DFT code on ScAs and WSi₂, whose bands overlap by over 1 eV, it had the right signs, and missed their small coefficients by up to 7 μV/K. In our tests on 18 doped crystals with gaps under 1 eV in r²SCAN, it missed 76 measured coefficients by 24 μV/K in the median, and nine in ten by under 100."}, "notes": ["BoltzTraP2 interpolated the bands from 193 k-points that symmetry leaves distinct, and misses further points near the edges by about 3 meV.", "The undoped values hang on the gap, and the coefficient above all on the assumption that electrons and holes have the same relaxation time. At 300 K they hold only for a perfect crystal, since a real one's defects can outnumber so few carriers.", "Each mass is that of one parabolic band with as many holes and the same conductivity or Seebeck coefficient. Those are of the holes alone, and count the undoped crystal's own among them.", "The values without an axis are for grains of all orientations side by side.", "While one sign of carrier conducts, the coefficient depends on how the relaxation time changes with energy, and not on its length. The second set of values has scattering in proportion to the density of states, which in doped crystals missed measurements by more, nearly always falling short, and sometimes had the wrong sign.", "Doping only moves the Fermi level in the static crystal's bands, which is crude at 10²¹ per cm³. Phonon drag and polarons are left out, and whether the crystal can be so doped or so heated isn't calculated.", "The remaining notes are on the crystal's structure and ground state.", "The ground state's two gaps alone don't show whether spin–orbit coupling has inverted the bands.", "r²SCAN+rVV10 puts Cu's and Ag's filled d levels too high, so such a compound's gap is typically 0.6 to 1.1 eV too narrow, and can close.", "With spin–orbit coupling a gap in r²SCAN+rVV10 is usually too narrow, unless the bands are inverted, so it needn't be nearer the real one than the gap without."], "caution": "Some of these results are doubtful; see the notes after them.", "values": {"net_doping_per_cm3": [1e+18, 1e+19, 1e+20, 1e+21], "seebeck_coefficient_microvolt_per_K": {"300 K": [331, 184, 86, 32], "600 K": [-17, 277, 155, 63], "900 K": [-69, 162, 209, 92]}, "seebeck_coefficient_with_scattering_by_density_of_states_microvolt_per_K": {"300 K": [28, 69, 35, 2], "600 K": [-160, -142, 53, 7], "900 K": [-95, -149, -24, 14]}, "seebeck_coefficient_by_axis_microvolt_per_K": {"a": {"300 K": [368, 212, 88, 31], "600 K": [-15, 291, 157, 62], "900 K": [-69, 170, 210, 90]}, "c": {"300 K": [297, 150, 83, 33], "600 K": [-20, 254, 152, 66], "900 K": [-69, 149, 207, 96]}}, "conductivity_over_relaxation_time_1e18_per_ohm_m_s": {"300 K": [0.099, 0.81, 5.9, 41], "600 K": [0.29, 0.69, 5.6, 40], "900 K": [0.95, 0.91, 5.2, 38]}, "conductivity_over_relaxation_time_by_axis_1e18_per_ohm_m_s": {"a": {"300 K": [0.07, 0.66, 5.9, 40], "600 K": [0.26, 0.63, 5.5, 38], "900 K": [0.88, 0.85, 5.0, 36]}, "c": {"300 K": [0.16, 1.1, 6.0, 44], "600 K": [0.35, 0.81, 5.8, 43], "900 K": [1.1, 1.0, 5.5, 41]}}, "undoped_seebeck_coefficient_microvolt_per_K": {"300 K": -199, "600 K": -119, "900 K": -91}, "undoped_seebeck_coefficient_with_scattering_by_density_of_states_microvolt_per_K": {"300 K": -245, "600 K": -123, "900 K": -86}, "undoped_seebeck_coefficient_by_axis_microvolt_per_K": {"a": {"300 K": -219, "600 K": -121, "900 K": -92}, "c": {"300 K": -173, "600 K": -116, "900 K": -89}}, "undoped_conductivity_over_relaxation_time_1e18_per_ohm_m_s": {"300 K": 0.037, "600 K": 0.38, "900 K": 1.0}, "undoped_conductivity_over_relaxation_time_by_axis_1e18_per_ohm_m_s": {"a": {"300 K": 0.031, "600 K": 0.34, "900 K": 0.95}, "c": {"300 K": 0.048, "600 K": 0.45, "900 K": 1.2}}, "undoped_carriers_of_each_sign_per_cm3": {"300 K": 4.5e+16, "600 K": 7.1e+17, "900 K": 2.8e+18}, "fermi_level_below_the_valence_band_top_eV": {"300 K": [-0.03, 0.04, 0.16, 0.44], "600 K": [-0.13, -0.03, 0.13, 0.43], "900 K": [-0.2, -0.11, 0.09, 0.4]}, "conductivity_mass_in_electron_masses": {"300 K": [0.29, 0.35, 0.48, 0.69], "600 K": [0.42, 0.43, 0.5, 0.71], "900 K": [0.5, 0.5, 0.55, 0.74]}, "seebeck_mass_in_electron_masses": {"300 K": [0.32, 0.39, 0.65, 1.1], "600 K": [0.52, 0.55, 0.69, 1.1], "900 K": [0.67, 0.68, 0.77, 1.1]}, "highest_power_factor_over_relaxation_time_1e10_W_per_m_K2_s": {"300 K": 4.4, "600 K": 16, "900 K": 32}, "doping_at_that_power_factor_per_cm3": {"300 K": 1e+20, "600 K": 1e+21, "900 K": 9e+20}, "seebeck_coefficient_at_that_power_factor_microvolt_per_K": {"300 K": 79, "600 K": 63, "900 K": 98}, "with_a_coefficient_of_at_least_100_microvolt_per_K": {"highest_power_factor_over_relaxation_time_1e10_W_per_m_K2_s": {"300 K": 4.2, "600 K": 15, "900 K": 32}, "doping_at_that_power_factor_per_cm3": {"300 K": 7e+19, "600 K": 3e+20, "900 K": 8e+20}, "seebeck_coefficient_at_that_power_factor_microvolt_per_K": {"300 K": 100, "600 K": 101, "900 K": 101}}, "gap_of_these_bands_eV": 0.14}, "structure": {"cell": {"a": 6.271, "c": 12.132}, "sites": [["Ag", "2a", 0, 0, 0], ["Au", "2c", 0, 0.5, 0.25], ["Ga", "2b", 0, 0, 0.5], ["Ga", "2d", 0, 0.5, 0.75], ["Te", "8g", 0.2358, 0.2479, 0.6259]], "relaxed_in": "r²SCAN+rVV10", "starting_structure": "a calculated one from the Open Quantum Materials Database"}, "ground_state": {"method": "r²SCAN+rVV10", "program": "dft", "energy_above_hull_meV_per_atom": 21, "magnetic_order": "none"}, "notes_on_the_results": {"notes": ["The undoped crystal's own electrons and holes change the coefficient by 10 μV/K or more up to 10¹⁸ per cm³ at 300 K, up to 10¹⁹ at 600 K and up to 10¹⁹ at 900 K, and the second set's often at heavier doping and lower temperature too. Those values, of which some even have their sign reversed, hang on the gap, and on giving electrons and holes the same relaxation time. r²SCAN usually makes a gap too narrow. HSE06 gives these bands a gap of 0.58 eV.", "The bands have a gap of 0.14 eV, against a gap of 0.30 eV without spin–orbit coupling. A narrow gap or an overlap can change much with the method, and these results with it.", "Within 0.3 eV of their top, the valence bands have maxima at Γ (one valley).", "The highest power factor is sought among the dopings of 10¹⁷ to 10²¹ per cm³ that give the coefficient the carriers' own sign, and leave the Fermi level within 0.5 eV of the gap. At 600 K it is still rising at one of those limits. At 300, 600 and 900 K its coefficient is under 100 μV/K in size, so the carriers' own conduction of heat would leave a poor thermoelectric."]}, "run_times": {"this_property": ["r²SCAN single point, 2 runs (8 atoms): 11 s (36 k-points) and 20 s (144 k-points) on 4 vCPUs (AMD EPYC).", "r²SCAN single point with band energies, 3 runs (8 atoms, 5×5×5 k-mesh): from 15 s (bands at 3 k-points) to 37 s (bands at 80 k-points) on 4 vCPUs (AMD EPYC), summing to 68 s.", "r²SCAN+SOC single point with band energies, 4 runs (8 atoms, 75 k-points): from 12 s (bands at 26 k-points) to 64 s (bands at 85 k-points) on 16 vCPUs, summing to 2.4 min.", "BoltzTraP2, band interpolation and Boltzmann transport (8 atoms, 10 bands, 193 irreducible k-points): 8 s on 4 vCPUs (Intel Xeon).", "BoltzTraP2, band interpolation and search for valleys (8 atoms, 10 bands, 193 irreducible k-points): 8 s on 4 vCPUs (Intel Xeon).", "Together these used 46 vCPU-minutes."]}}